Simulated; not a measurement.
{"material": "Fm-3m ThSe(100) on P6₃/mcm Ti₅Si₃(10-10)", "family": "joints between two conductors", "design": {"substrate": "Ti5Si3", "film": "ThSe", "fit": 1}, "method": "One abrupt interface between two stoichiometric slabs in vacuum, at 0 K, with the film strained to the substrate. Indices are on the axes of each space group's standard setting. Each crystal was relaxed beforehand in r²SCAN+rVV10 in VASP. The learned potential PET-MAD ranked its faces and endings, and with D3 chose the arrangement, and but for magnetic metals and some other magnets set the film's thinning and inner displacements and each slab's far face, which DFT holds as they are. r²SCAN+rVV10 in our DFT code (PAW, 480 eV, dipole correction) relaxed up to 6 Å on each side of the interface, and the same atoms of each slab alone, for up to three pairs of endings. The values are those of the pair with the highest work of separation less the cost of its two cuts, which is the potential's less what the bare slabs gain in DFT.", "check_against_measurements": {"summary": "The works were compared with published values for 30 pairs. The 6 pairs of solid elements, whose values rest on estimated surface energies, were 0.27 J/m² off (root mean square), but the 24 of a metal on a carbide, nitride or boride, mostly measured as liquid drops and then raised by 28% (the median by which the solid metals' calculated surface energies exceed their liquids' measured surface tensions), were 1.3 J/m² too high on average, and their differences hardly beat predicting none (1.15 against 1.26 J/m²). The work functions of 41 faces, nearly all of elements, were 0.31 eV off, and 0.11 eV too low on average. Works between other compounds, and the distance, are unchecked. About a fifth of the library was added after this comparison: most of its magnets, ordered alloys and semimetals, every crystal of over 24 atoms, and those with Pr, Nd or a noble gas.", "properties": {"work of separation": {"bar": "missed, with an error in a change of 1.18 J/m², against a bar of 0.45 and 1.44 for predicting no change", "least_change_taken_as_resolved": "1.45 J/m²"}, "contact potential": {"bar": "missed, with an error in a change of 0.41 eV, against a bar of 0.30 and 0.82 for predicting no change", "least_change_taken_as_resolved": "0.45 eV"}}}, "warnings": ["Nothing tests how far the two crystals would react in time, or whether this interface could be grown. Other faces, endings or oxygen contents can give very different values."], "substrate": {"formula": "Ti5Si3", "space_group": "P6_3/mcm", "lattice_lengths_A": [7.44, 7.44, 5.104], "face": "(10-10)", "cells_in_the_ending": 1, "outer_planes_before_relaxing": "Ti₂, Ti₂ at 0.5 Å, Si₂ at 0.9 Å, Si₂ at 2.3 Å", "on_the_relaxed_bare_face": "each element's outermost atom lies at a depth of 0.0 Å for Ti and 0.6 Å for Si", "bare_work_function_eV": 3.66}, "film": {"formula": "ThSe", "space_group": "Fm-3m", "lattice_lengths_A": [5.926, 5.926, 5.926], "face": "(100)", "cells_in_the_ending": 1, "outer_planes_before_relaxing": "ThSe, ThSe at 3.0 Å", "on_the_relaxed_bare_face": "each element's outermost atom lies at a depth of 0.0 Å for Se and 0.7 Å for Th", "note": "The lattice lengths are the unstrained crystal's, and the bare levels the strained film's.", "bare_work_function_eV": 2.85}, "fit": "9 cells of ThSe(100) on 4 of Ti₅Si₃(10-10), with [01-2] along [1-216], in 151.9 Å² and 200 atoms; the film is strained by +0.8% and −4.7% in the plane and +1.0% along its normal", "values": {"work_of_separation_J_per_m2": 2.46, "shortest_distance_across_A": 2.48, "contact_potential_eV": -0.82}, "standard_errors": {}, "definitions": {"work_of_separation_J_per_m2": "The energy to part the interface into two relaxed slabs, with the film still strained.", "shortest_distance_across_A": "The shortest distance between an atom of the substrate and one of the film.", "contact_potential_eV": "The film's work function less the substrate's, on the bare faces that join."}, "search": ["the learned potential PET-MAD, with D3's dispersion, relaxed 30 placings of 3 pairs of endings, and has a work of separation of 2.50 J/m² for this one", "Ti₅Si₃ ends, before relaxing and in one cell of its face, in Ti₂, Ti₂ at 0.5 Å, Si₂ at 0.9 Å, Si₂ at 2.3 Å", "ThSe ends, before relaxing and in one cell of its face, in ThSe, ThSe at 3.0 Å"], "other_endings": ["in the same DFT with Ti₅Si₃ ending in Ti₂Si₂, Ti₂ at 1.6 Å, Ti₂ at 2.1 Å, Si₂ at 2.5 Å, which ranks 0.65 J/m² behind: contact potential −1.13 eV and work of separation 1.81 J/m², with a bare work function of 3.98 eV for Ti₅Si₃ and Se–Ti nearest across (its joined cell's furthest atom, of Se, moved 0.33 Å)", "in the same DFT with Ti₅Si₃ ending in Si₂, Ti₂ at 0.4 Å, Ti₂ at 0.9 Å, Ti₂Si₂ at 2.5 Å, which ranks 0.77 J/m² behind: contact potential −1.81 eV and work of separation 1.67 J/m², with a bare work function of 4.66 eV for Ti₅Si₃ and Se–Ti nearest across (its joined cell's furthest atom, of Se, moved 0.67 Å)"], "bonding": "shortest distance across 2.48 Å (Se–Ti, the film's atom first); contacts within 1.17 times their covalent radii and 0.7 Å of both atoms' shortest: Se–Ti 12.5 per nm² at 2.48–3.11 Å, Th–Si 5.3 per nm² at 3.01–3.67 Å, Th–Ti 9.2 per nm² at 3.06–3.53 Å", "structure": {"cell_A": [[10.207, 7.44, 0.0], [-10.207, 7.44, 0.0], [0.0, 0.0, 36.0]], "symbols": "Ti Ti Si Si Ti Ti Ti Ti Si Si Si Si Ti Ti Ti Ti Ti Ti Si Si Ti Ti Ti Ti Si Si Si Si Ti Ti Ti Ti Ti Ti Si Si Ti Ti Ti Ti Si Si Si Si Ti Ti Ti Ti Ti Ti Si Si Ti Ti Ti Ti Si Si Si Si Ti Ti Ti Ti Ti Ti Si Si Ti Ti Ti Ti Si Si Si Si Ti Ti Ti Ti Ti Ti Si Si Ti Ti Ti Ti Si Si Si Si Ti Ti Ti Ti Ti Ti Si Si Ti Ti Ti Ti Si Si Si Si Ti Ti Ti Ti Ti Ti Si Si Ti Ti Ti Ti Si Si Si Si Ti Ti Ti Ti Th Se Th Se Th Se Th Se Th Se Th Se Th Se Th Se Th Se Th Se Th Se Th Se Th Se Th Se Th Se Th Se Th Se Th Se Th Se Th Se Th Se Th Se Th Se Th Se Th Se Th Se Th Se Th Se Th Se Th Se Th Se Th Se Th Se Th Se Th Se Th Se", "substrate_atoms": 128, "positions_from_the_learned_potential_A": [[-1.28, 9.36, 6.67], [6.38, 5.53, 6.67], [-1.27, 11.97, 6.56], [-3.84, 10.36, 6.56], [-1.27, 13.94, 8.15], [-3.83, 8.38, 8.15], [-5.1, 11.16, 8.71], [-2.55, 11.16, 8.71], [6.38, 5.99, 9.1], [-1.28, 8.89, 9.1], [-1.28, 12.62, 10.47], [-3.83, 9.69, 10.47], [5.1, 7.44, 10.86], [7.66, 7.44, 10.86], [6.38, 4.65, 11.38], [-1.28, 10.23, 11.38], [-1.28, 13.01, 13.0], [-3.82, 9.29, 12.96], [-1.26, 8.25, 12.99], [6.38, 6.65, 12.99], [-1.26, 10.23, 14.6], [6.36, 4.64, 14.55], [-5.12, 7.46, 15.15], [-2.55, 7.44, 15.12], [-3.77, 9.7, 15.42], [-1.27, 12.6, 15.52], [-1.3, 8.88, 16.94], [6.41, 5.93, 16.92], [5.07, 3.7, 16.99], [-2.59, 11.11, 17.25], [-3.91, 8.45, 17.69], [8.95, 6.52, 17.71], [-6.39, 9.36, 6.67], [1.28, 5.53, 6.67], [3.84, 4.53, 6.56], [1.26, 2.92, 6.56], [3.83, 6.5, 8.15], [1.27, 0.94, 8.15], [-0.0, 3.72, 8.71], [2.55, 3.72, 8.71], [1.28, 5.99, 9.1], [-6.38, 8.89, 9.1], [3.83, 5.18, 10.47], [1.28, 2.25, 10.47], [-0.0, 7.44, 10.86], [2.55, 7.44, 10.86], [1.28, 4.65, 11.38], [-6.38, 10.23, 11.38], [3.81, 5.59, 12.96], [1.29, 1.85, 12.97], [-6.37, 8.22, 12.98], [1.27, 6.66, 12.98], [-6.35, 10.23, 14.54], [1.23, 4.66, 14.54], [-0.01, 0.02, 15.15], [-7.67, 7.41, 15.12], [1.37, 2.28, 15.43], [3.72, 5.17, 15.44], [-6.47, 8.91, 16.95], [1.37, 5.98, 16.95], [0.04, 3.76, 16.99], [2.55, 3.72, 17.51], [1.23, 0.93, 17.6], [3.87, 6.51, 17.61], [3.82, 9.36, 6.67], [1.28, 12.97, 6.67], [3.84, 11.97, 6.56], [1.26, 10.36, 6.56], [-6.38, 6.5, 8.15], [1.27, 8.38, 8.15], [-0.0, 11.16, 8.71], [2.55, 11.16, 8.71], [1.28, 13.43, 9.1], [3.83, 8.89, 9.1], [-6.38, 5.18, 10.47], [1.28, 9.69, 10.47], [10.21, 7.44, 10.86], [-7.65, 7.44, 10.86], [1.28, 12.09, 11.38], [3.83, 10.23, 11.38], [-6.39, 5.56, 12.99], [1.29, 9.33, 12.99], [3.85, 8.25, 12.99], [-8.95, 6.63, 12.99], [3.83, 10.23, 14.59], [1.27, 12.1, 14.59], [0.02, 7.42, 15.15], [2.57, 7.48, 15.12], [1.27, 9.75, 15.49], [-6.38, 5.13, 15.49], [3.88, 8.96, 16.93], [1.23, 13.37, 16.93], [-0.03, 11.13, 17.39], [2.55, 11.16, 17.4], [1.32, 8.39, 17.58], [-6.43, 6.5, 17.58], [-1.28, 1.92, 6.67], [-3.82, 5.53, 6.67], [-1.27, 4.53, 6.56], [-3.84, 2.92, 6.56], [-1.27, 6.5, 8.15], [6.38, 8.38, 8.15], [5.1, 11.16, 8.71], [-2.55, 3.72, 8.71], [-3.83, 5.99, 9.1], [-1.28, 1.45, 9.1], [-1.28, 5.18, 10.47], [6.38, 9.69, 10.47], [-5.1, 7.44, 10.86], [-2.55, 7.44, 10.86], [-3.83, 4.65, 11.38], [-1.28, 2.79, 11.38], [-1.29, 5.6, 12.96], [6.38, 9.31, 13.0], [8.93, 8.23, 12.99], [-3.85, 6.63, 12.99], [-1.27, 2.81, 14.53], [-3.85, 4.65, 14.6], [5.11, 7.42, 15.16], [7.65, 7.44, 15.14], [6.37, 9.72, 15.51], [-1.34, 5.19, 15.42], [-1.3, 1.52, 16.9], [-3.8, 6.01, 16.94], [-5.07, 3.76, 17.39], [-2.51, 3.77, 17.25], [6.37, 8.37, 17.7], [-1.2, 6.44, 17.69], [4.86, 7.0, 28.77], [7.7, 7.42, 29.44], [7.67, 7.46, 26.3], [4.83, 7.05, 25.87], [4.86, 7.07, 22.85], [7.67, 7.46, 23.4], [7.64, 7.44, 20.47], [4.86, 6.82, 19.9], [2.59, 3.69, 28.77], [5.43, 4.11, 29.44], [5.4, 4.15, 26.3], [2.56, 3.74, 25.87], [2.55, 3.75, 22.94], [5.4, 4.17, 23.17], [5.55, 4.06, 19.97], [2.56, 3.72, 20.06], [0.32, 0.39, 28.77], [-7.05, 8.24, 29.44], [-7.08, 8.29, 26.3], [0.3, 0.43, 25.87], [0.27, 0.4, 22.84], [-7.1, 8.27, 23.22], [-7.0, 8.31, 20.09], [0.21, 0.62, 19.87], [1.46, 9.48, 28.77], [4.29, 9.9, 29.44], [4.27, 9.94, 26.3], [1.43, 9.53, 25.87], [1.43, 9.53, 22.64], [4.25, 9.97, 23.19], [4.09, 9.54, 20.09], [1.31, 9.9, 19.57], [-0.81, 6.17, 28.77], [2.02, 6.59, 29.44], [2.0, 6.63, 26.3], [-0.84, 6.22, 25.87], [-0.82, 6.21, 23.01], [2.02, 6.66, 23.22], [1.87, 6.58, 20.09], [-0.95, 6.3, 20.18], [-3.08, 2.87, 28.77], [-0.24, 3.28, 29.44], [-0.27, 3.33, 26.3], [-3.11, 2.91, 25.87], [-3.12, 2.88, 22.67], [-0.29, 3.3, 23.17], [-0.45, 3.39, 19.98], [-3.32, 2.78, 19.53], [-1.95, 11.96, 28.77], [0.89, 12.38, 29.44], [0.86, 12.42, 26.3], [-1.97, 12.01, 25.87], [-1.98, 12.03, 22.68], [0.86, 12.39, 23.19], [1.01, 12.8, 20.09], [-1.77, 12.1, 19.53], [-4.21, 8.65, 28.77], [-1.38, 9.07, 29.44], [-1.4, 9.11, 26.3], [-4.24, 8.7, 25.87], [-4.26, 8.71, 23.02], [-1.4, 9.13, 23.14], [-1.4, 9.18, 19.93], [-4.16, 8.59, 20.18], [-6.48, 5.35, 28.77], [-3.65, 5.76, 29.44], [-3.67, 5.81, 26.3], [-6.51, 5.39, 25.87], [-6.52, 5.39, 22.65], [-3.69, 5.79, 23.14], [-3.72, 5.71, 19.93], [-6.42, 4.98, 19.56]], "relaxed_positions_A": [[-1.28, 9.36, 6.67], [6.38, 5.53, 6.67], [-1.27, 11.97, 6.56], [-3.84, 10.36, 6.56], [-1.27, 13.94, 8.15], [-3.83, 8.38, 8.15], [-5.1, 11.16, 8.71], [-2.55, 11.16, 8.71], [6.38, 5.99, 9.1], [-1.28, 8.89, 9.1], [-1.28, 12.62, 10.47], [-3.83, 9.69, 10.47], [5.1, 7.44, 10.86], [7.66, 7.44, 10.86], [6.38, 4.65, 11.38], [-1.28, 10.23, 11.38], [-1.27, 13.0, 13.01], [-3.81, 9.29, 12.97], [-1.25, 8.25, 13.01], [6.37, 6.65, 13.0], [-1.25, 10.22, 14.64], [6.37, 4.65, 14.57], [-5.11, 7.47, 15.19], [-2.55, 7.44, 15.15], [-3.75, 9.7, 15.44], [-1.26, 12.6, 15.54], [-1.3, 8.88, 17.01], [6.41, 5.93, 16.96], [5.08, 3.68, 17.01], [-2.59, 11.12, 17.29], [-3.9, 8.46, 17.73], [8.91, 6.51, 17.73], [-6.39, 9.36, 6.67], [1.28, 5.53, 6.67], [3.84, 4.53, 6.56], [1.26, 2.92, 6.56], [3.83, 6.5, 8.15], [1.27, 0.94, 8.15], [-0.0, 3.72, 8.71], [2.55, 3.72, 8.71], [1.28, 5.99, 9.1], [-6.38, 8.89, 9.1], [3.83, 5.18, 10.47], [1.28, 2.25, 10.47], [-0.0, 7.44, 10.86], [2.55, 7.44, 10.86], [1.28, 4.65, 11.38], [-6.38, 10.23, 11.38], [3.81, 5.58, 12.98], [1.29, 1.86, 12.98], [-6.37, 8.23, 13.0], [1.27, 6.65, 13.0], [-6.33, 10.21, 14.59], [1.23, 4.67, 14.59], [-0.0, 0.03, 15.2], [-7.66, 7.4, 15.16], [1.38, 2.28, 15.47], [3.72, 5.17, 15.47], [-6.48, 8.91, 17.04], [1.37, 5.98, 17.04], [0.03, 3.77, 17.01], [2.55, 3.72, 17.54], [1.27, 0.95, 17.65], [3.84, 6.5, 17.65], [3.82, 9.36, 6.67], [1.28, 12.97, 6.67], [3.84, 11.97, 6.56], [1.26, 10.36, 6.56], [-6.38, 6.5, 8.15], [1.27, 8.38, 8.15], [-0.0, 11.16, 8.71], [2.55, 11.16, 8.71], [1.28, 13.43, 9.1], [3.83, 8.89, 9.1], [-6.38, 5.18, 10.47], [1.28, 9.69, 10.47], [10.21, 7.44, 10.86], [-7.65, 7.44, 10.86], [1.28, 12.09, 11.38], [3.83, 10.23, 11.38], [-6.39, 5.55, 13.01], [1.29, 9.33, 13.01], [3.84, 8.25, 13.01], [-8.94, 6.63, 13.01], [3.83, 10.21, 14.64], [1.28, 12.11, 14.64], [0.01, 7.41, 15.19], [2.55, 7.48, 15.16], [1.26, 9.76, 15.52], [-6.36, 5.13, 15.52], [3.87, 8.95, 17.01], [1.23, 13.38, 17.01], [-0.03, 11.13, 17.42], [2.55, 11.16, 17.44], [1.34, 8.38, 17.63], [-6.44, 6.5, 17.63], [-1.28, 1.92, 6.67], [-3.82, 5.53, 6.67], [-1.27, 4.53, 6.56], [-3.84, 2.92, 6.56], [-1.27, 6.5, 8.15], [6.38, 8.38, 8.15], [5.1, 11.16, 8.71], [-2.55, 3.72, 8.71], [-3.83, 5.99, 9.1], [-1.28, 1.45, 9.1], [-1.28, 5.18, 10.47], [6.38, 9.69, 10.47], [-5.1, 7.44, 10.86], [-2.55, 7.44, 10.86], [-3.83, 4.65, 11.38], [-1.28, 2.79, 11.38], [-1.29, 5.59, 12.97], [6.38, 9.32, 13.01], [8.94, 8.23, 13.0], [-3.85, 6.63, 13.01], [-1.27, 2.8, 14.57], [-3.86, 4.66, 14.64], [5.11, 7.41, 15.2], [7.66, 7.44, 15.16], [6.37, 9.72, 15.54], [-1.35, 5.18, 15.44], [-1.3, 1.51, 16.96], [-3.81, 6.0, 17.01], [-5.07, 3.75, 17.42], [-2.51, 3.76, 17.29], [6.4, 8.37, 17.73], [-1.2, 6.42, 17.73], [4.86, 6.97, 28.77], [7.69, 7.39, 29.44], [7.67, 7.43, 26.3], [4.83, 7.02, 25.88], [4.85, 7.04, 22.92], [7.66, 7.44, 23.42], [7.65, 7.44, 20.44], [4.84, 6.86, 19.96], [2.59, 3.67, 28.77], [5.43, 4.08, 29.44], [5.4, 4.13, 26.3], [2.56, 3.71, 25.88], [2.55, 3.72, 22.94], [5.39, 4.14, 23.23], [5.53, 4.08, 20.01], [2.55, 3.72, 20.08], [0.32, 0.36, 28.77], [-7.05, 8.21, 29.44], [-7.08, 8.26, 26.3], [0.3, 0.41, 25.88], [0.26, 0.4, 22.91], [-7.12, 8.25, 23.27], [-6.98, 8.33, 20.17], [0.25, 0.59, 19.95], [1.46, 9.45, 28.77], [4.29, 9.87, 29.44], [4.27, 9.91, 26.3], [1.43, 9.5, 25.88], [1.42, 9.52, 22.78], [4.26, 9.94, 23.22], [4.12, 9.6, 20.11], [1.34, 9.84, 19.67], [-0.81, 6.15, 28.77], [2.02, 6.56, 29.44], [2.0, 6.61, 26.3], [-0.84, 6.19, 25.88], [-0.81, 6.2, 23.01], [2.02, 6.64, 23.27], [1.87, 6.55, 20.17], [-0.95, 6.24, 20.19], [-3.08, 2.84, 28.77], [-0.24, 3.25, 29.44], [-0.27, 3.3, 26.3], [-3.11, 2.89, 25.88], [-3.11, 2.86, 22.78], [-0.28, 3.3, 23.23], [-0.43, 3.36, 20.01], [-3.31, 2.82, 19.64], [-1.95, 11.93, 28.77], [0.89, 12.35, 29.44], [0.86, 12.39, 26.3], [-1.97, 11.98, 25.88], [-1.99, 12.02, 22.78], [0.85, 12.39, 23.22], [0.98, 12.73, 20.11], [-1.8, 12.06, 19.64], [-4.21, 8.63, 28.77], [-1.38, 9.04, 29.44], [-1.4, 9.09, 26.3], [-4.24, 8.67, 25.88], [-4.29, 8.68, 23.0], [-1.43, 9.11, 23.17], [-1.38, 9.13, 20.0], [-4.16, 8.64, 20.19], [-6.48, 5.32, 28.77], [-3.65, 5.73, 29.44], [-3.67, 5.78, 26.3], [-6.51, 5.37, 25.88], [-6.52, 5.36, 22.78], [-3.67, 5.77, 23.17], [-3.73, 5.75, 20.0], [-6.44, 5.04, 19.67]], "largest_force_eV_per_A": 0.012}, "run_times": ["structure search with the learned potential PET-MAD and D3 (200 atoms): 384 s on 16 vCPUs (AMD EPYC).", "r²SCAN+rVV10 relaxation of a slab in our DFT code, 7 runs (72 to 200 atoms): 51 to 2,266 s each on 16 vCPUs (AMD EPYC).", "r²SCAN+rVV10 single point of a slab in our DFT code, 3 runs (200 atoms): 442 to 512 s each on 60 vCPUs (AMD EPYC).", "r²SCAN+rVV10 single point of a slab in our DFT code, 4 runs (72 to 128 atoms): 74 to 545 s each on 16 vCPUs (AMD EPYC)."]}